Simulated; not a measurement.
{"formula": "CaCl2·2H2O", "space_group": "Pbcn", "property": "electric field gradients and quadrupole couplings", "method": {"name": "r²SCAN+rVV10", "program": "dft", "known_error": "In our tests on 74 crystals, 83 quadrupole couplings of various elements lay typically 10% from the measured ones, and within 25% four times in five, though small ones can be far off."}, "notes": ["The gradients are for atoms at rest. Vzz is the tensor's principal value of largest size. A coupling is the size of eQVzz/h, for the isotope's tabulated quadrupole moment Q (Stone, IAEA, INDC(NDS)-0833, 2021). A site's number counts its element's sites in the structure's order.", "Our tests had no ²H. Where water or a CH₃, NH₃ or NH₄ group turns, a measured coupling is an average, and can be far smaller.", "The remaining notes are on the crystal's structure and ground state.", "A real form can lie above another if it is made at high pressure or temperature. DFT can also misrank two forms, as r²SCAN puts rutile above anatase, and hcp Co above bcc.", "The gap in r²SCAN+rVV10 is typically 20 to 30% too narrow, by our tests."], "caution": "The crystal's structure or ground state is in some doubt; see the notes after the results.", "values": {"sites": {"Ca": {"Vzz_1e21_V_per_m2": -3.48, "asymmetry": 0.35, "isotope": "43Ca", "quadrupole_coupling_size_MHz": 3.43, "highest_NQR_line_MHz": 0.726}, "O": {"Vzz_1e21_V_per_m2": -14.7, "asymmetry": 0.75, "isotope": "17O", "quadrupole_coupling_size_MHz": 9.09, "highest_NQR_line_MHz": 2.51}, "H1": {"Vzz_1e21_V_per_m2": 3.76, "asymmetry": 0.14, "isotope": "2H", "quadrupole_coupling_size_MHz": 0.26, "highest_NQR_line_MHz": 0.204}, "H2": {"Vzz_1e21_V_per_m2": 3.83, "asymmetry": 0.13, "isotope": "2H", "quadrupole_coupling_size_MHz": 0.265, "highest_NQR_line_MHz": 0.207}, "Cl": {"Vzz_1e21_V_per_m2": -2.13, "asymmetry": 0.61, "Vzz_axis": "at 31° to the line to its nearest atom, an H", "isotope": "35Cl", "quadrupole_coupling_size_MHz": 4.2, "highest_NQR_line_MHz": 2.23}}}, "structure": {"cell": {"a": 5.85, "b": 7.326, "c": 11.83}, "sites": [["Ca", "4c", 0, 0.2389, 0.25], ["O", "8d", 0.2258, 0.2809, 0.611], ["H", "8d", 0.0795, 0.2172, 0.6123], ["H", "8d", 0.2695, 0.1508, 0.0405], ["Cl", "8d", 0.218, 0.0337, 0.8693]], "relaxed_in": "r²SCAN+rVV10", "starting_structure": "a measured one from the Crystallography Open Database"}, "ground_state": {"method": "r²SCAN+rVV10", "program": "dft", "energy_above_hull_meV_per_atom": 18, "magnetic_order": "none"}, "notes_on_the_results": {"notes": ["By Löwdin's projections, Cl's p orbital along the axis of Vzz holds 1.89 electrons, and the two across it 1.85 each on average. These counts move charge from anions to cations, so they compare only between sites with like neighbours, and to about 0.03 electron. In our tests an imbalance of under 0.2 electron followed the gradient poorly.", "The remaining notes are on the crystal's structure and ground state.", "The crystal lies 18 meV per atom above another structure of this formula, one built by analogy with a form of SrO₂H₄Cl₂, in space group C2/c."]}, "run_times": {"this_property": ["r²SCAN+rVV10 single point with electric field gradients (36 atoms, 80 k-points): 10 s on 16 vCPUs (AMD EPYC).", "r²SCAN+rVV10 single point (36 atoms, 80 k-points): 16 s on 16 vCPUs (AMD EPYC).", "Together these used 6.9 vCPU-minutes."]}}